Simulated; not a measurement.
{"formula": "Ti3TaPd2", "space_group": "P4/mmm", "property": "Bader charges", "method": {"name": "r²SCAN, with Bader's analysis of the density", "program": "our DFT code", "known_error": "In our tests on over 100 crystals, our DFT code's and VASP's mean charges of an element differed by 0.01 e in the median, and by about 0.3 e at most, in perchlorates, where our DFT code's match a calculation with all the electrons."}, "notes": ["Sites are numbered by element in the order of the structure's list, and are given only where an element's atoms differ by 0.05 e or more.", "A range is over the atoms of one site, which the magnetic order or its distortion makes unlike.", "A Bader charge is not an oxidation state: in a salt it's usually smaller, and in an alloy it also counts how the atoms share the space.", "Our own script averages the atoms' charges, and gives any maximum of the density on a bond between two like atoms of a non-metal or metalloid to those atoms.", "Electrons between the atoms, as in an electride, count as an atom's unless the density has a maximum there.", "The values leave out spin–orbit coupling.", "The remaining notes are on the crystal's structure and ground state.", "r²SCAN can give a metal moments that are too large, or that the real one lacks, and can choose the wrong order."], "caution": "The crystal's structure or ground state is in some doubt; see the notes after the results.", "values": {"mean_charges_e": {"Ti": 1.19, "Ta": -0.89, "Pd": -1.34}, "charges_of_unlike_sites_e": {"Ti1": 1.3, "Ti2": 1.14, "Ta": {"from": -0.95, "to": -0.83}, "Pd": {"from": -1.38, "to": -1.31}}, "mean_basin_volumes_Å3": {"Ti": 11.0, "Ta": 22.6, "Pd": 21.1}}, "structure": {"cell": {"a": 3.011, "c": 10.791}, "sites": [["Ti", "1a", 0, 0, 0], ["Ti", "2g", 0, 0, 0.3242], ["Ta", "1d", 0.5, 0.5, 0.5], ["Pd", "2h", 0.5, 0.5, 0.1698]], "relaxed_in": "r²SCAN", "starting_structure": "a calculated one from the Alexandria database"}, "ground_state": {"method": "r²SCAN", "program": "our DFT code", "energy_above_hull_meV_per_atom": 46, "magnetic_order": "antiferromagnetic", "kind_of_order_is_decided_in_this_method": false}, "notes_on_the_results": {"notes": ["The remaining notes are on the crystal's structure and ground state.", "The magnetic order is undecided, since the lowest states are too close to rank with confidence.", "In its magnetic order, a distortion shifts atoms by up to 0.09 Å, which is averaged out in the structure that is given."]}, "run_times": {"this_property": ["Our DFT code, r²SCAN single point with Bader charges (24 atoms, 256 k-points, spin-polarised): 2.1 min on 16 vCPUs (AMD EPYC)."]}}